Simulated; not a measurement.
{"formula": "MgZnO2", "space_group": "Pmc2_1", "property": "a dopant's or impurity's charge states, levels and formation energy", "of": {"defect": "Cl on O's site", "site": ["O", "2a", 0, 0.1638, 0.6163]}, "series": ["Guests on O's site in MgZnO2 (Pmc2_1)", "Cl on O's site in different crystals"], "results": {"r²SCAN": {"method": {"name": "r²SCAN supercell at one k-point, searched from several starting structures in PBEsol, corrected for its size, and set against HSE06's band edges, with the energies of the states that are stable or nearly so from a larger supercell of 160 atoms", "program": "VASP 6.6.1 for the supercells and the alignment of the band edges, and our DFT code for the host's permittivities, gap in HSE06 and competing phases, with our own scripts for the search, the relaxations and the size correction", "known_error": "As it's run here, 16 levels of single donors were 0.12 eV from measured ones on average, or 39% of their mean depth. It gave no value for 4 more, which may be the harder ones. The tests of the method as it's run here weren't blind: the calculation, and our rules for which values count, were refined after results on those cases had been seen, though nothing was fitted to them. With earlier builds and no larger supercell, a blind test missed our pass mark on 20 donors, whose depths were 0.15 eV from measured ones on average (75% of the mean depth). Formation energies were checked only for 8 interstitial 3d metals in Si, and were 0.43 eV (16%) from measured ones on average, and mostly too low.", "formation_energies": "They are VASP's, all lowered by 0.20 eV, which is our DFT code's difference from it on single points at a charge of +1, each with its own elements. That is because VASP's PAW files here are lighter."}, "values": {"host_band_gap_in_HSE06_eV": 3.87, "stable_charges": [1, 0], "further_charges_may_be_stable": true, "transition_levels": [{"charges": "+1/0", "rests_on": "a hydrogen-like model with r²SCAN's band mass", "above_valence_band_eV": 3.78, "below_conduction_band_eV": 0.08, "kind": "shallow donor"}], "formation_energy_with_fermi_level_at_valence_band_top_eV": {"+1": -2.04, "0": 1.74}, "formation_energy_with_fermi_level_in_mid_gap_eV": -0.11, "growth_for_these_energies": {"favours_the_defect": "most", "chemical_potentials_from_elements_at_0_K_eV": {"Cl": -2.07, "O": -3.28}, "in_equilibrium_with": ["the phases into which the crystal would decompose, in its place", "elemental Zn", "solid ZnCl₂ from the Materials Project", "solid ZnO from the Materials Project"]}}, "bader_charges": {"method": "Bader's partition of r²SCAN's density in our DFT code, on VASP's structures and spins, in units of e. They are usually much smaller than formal charges.", "by_the_cell's_charge": {"+1": {"guest": -0.77, "atom_that_it_replaces": -1.5, "nearest_neighbours": [{"element": "Mg", "count": 2, "mean_charge": 1.73, "in_the_perfect_crystal": 1.74}, {"element": "Zn", "count": 2, "mean_charge": 1.24, "in_the_perfect_crystal": 1.27}]}}}, "second_code": {"method": "Our DFT code repeated the stable states in r²SCAN as single points on VASP's structures and spins, with its own PAW files and its own energies of the elements. It then searched each for a lower electronic state, with the spin free and the atoms held. The structures, the band edges, any change in a larger supercell and any hydrogen-like estimate are taken from the first calculation, so those aren't checked.", "formation_energy_from_the_elements_in_mid_gap": {"dft_eV": 1.1, "difference_as_percent": -15.3}, "search_by_charge": {"+1": "It found no state more than 0.05 eV lower."}}}, "HSE06": {"method": {"name": "HSE06 supercell at one k-point, with the atoms relaxed from where r²SCAN left them after a search in PBEsol, and corrected for its size, with r²SCAN's changes of energy in a larger supercell of 160 atoms", "program": "Our DFT code, after the semilocal runs in VASP 6.6.1, with our own scripts for the search, the relaxations and the size correction", "known_error": "As it's run here, 19 levels of single donors were 0.10 eV from measured ones on average, or 32% of their mean depth. It gave no value for 1 more, which may be the harder ones. The tests of the method as it's run here weren't blind: the calculation, and our rules for which values count, were refined after results on those cases had been seen, though nothing was fitted to them. With an earlier build of VASP, no larger supercell and the atoms held, a blind test missed our pass mark on 20 donors, whose depths were 0.13 eV from measured ones on average (59% of the mean depth)."}, "values": {"host_band_gap_eV": 3.87, "stable_charges": [1, 0], "further_charges_may_be_stable": true, "transition_levels": [{"charges": "+1/0", "rests_on": "a hydrogen-like model with r²SCAN's band mass", "above_valence_band_eV": 3.78, "below_conduction_band_eV": 0.08, "kind": "shallow donor"}]}}, "DD-RSH-CAM": {"method": {"name": "DD-RSH-CAM supercell at one k-point, with the atoms relaxed from where r²SCAN left them after a search in PBEsol, and corrected for its size, with r²SCAN's changes of energy in a larger supercell of 160 atoms", "program": "Our DFT code, after the semilocal runs in VASP 6.6.1, with our own scripts for the search, the relaxations and the size correction", "known_error": "As it's run here, 20 levels of single donors were 0.15 eV from measured ones on average, or 50% of their mean depth, and mostly too deep. The tests of the method as it's run here weren't blind: the calculation, and our rules for which values count, were refined after results on those cases had been seen, though nothing was fitted to them. With an earlier build of VASP, no larger supercell and the atoms held, a blind test missed our pass mark on 17 donors, whose depths were 0.19 eV from measured ones on average (79% of the mean depth)."}, "values": {"host_band_gap_eV": 5.73, "stable_charges": [1, 0], "further_charges_may_be_stable": true, "transition_levels": [{"charges": "+1/0", "rests_on": "a hydrogen-like model with r²SCAN's band mass", "above_valence_band_eV": 5.65, "below_conduction_band_eV": 0.08, "kind": "shallow donor"}]}}}, "formation_energy_from_the_elements_in_mid_gap": {"about": "The guest comes from its element at 0 K, and any atom that it replaces returns to its own, so no compound limits their chemical potentials. The Fermi level is in the middle of HSE06's gap, and each method has its own lowest charge there. The elements have r²SCAN's structures and magnetic orders in each method, but for weak moments and moves worth under 0.05 eV, and any change that r²SCAN found in a larger supercell is added in each. Unless it's noted otherwise, the r²SCAN and rev-vdW-DF2 values are VASP's, shifted by our DFT code's difference from it on single points in r²SCAN. The HSE06 value comes from the same code and supercells as its levels, with no dispersion forces. The rev-vdW-DF2 value comes from single points in VASP on r²SCAN's structures and spins, at each charge within 0.5 eV of the lowest in r²SCAN. HSE06's and rev-vdW-DF2's formation energies haven't been checked against measurements.", "r²SCAN": {"program": "VASP, shifted towards our DFT code", "charge": 1, "energy_eV": 1.1}, "HSE06": {"program": "our DFT code", "charge": 1, "energy_eV": 1.16, "by_charge_with_fermi_level_at_valence_band_top_eV": {"+1": -0.77}}, "rev-vdW-DF2": {"program": "VASP, shifted towards our DFT code", "charge": 1, "energy_eV": 1.24}, "agreement": {"on_the_sign": "they agree", "spread_eV": 0.14, "spread_as_percent_of_the_mean_size": 12}}, "explaining_quantities": {"about": "These are for the first supercell, and the charges that came out stable, except those whose energy is only an estimate. Each functional relaxes from the last one's structure, and stops once it's predicted to gain under 8 meV more (16 in r²SCAN, after its first step), so distances may be a few hundredths of an Å off its own minimum, or still the last one's. One k-point can split bonds that should be equal, by as much as 6% for a soft centre in a narrow gap, and so a splitting of that size doesn't show a real distortion. A guest's move off its site may be false too. Orbitals are Kohn–Sham ones at the supercell's one k-point, which misses the band edges, and count from that functional's own valence-band top with no correction for the cell's charge, so they aren't transition levels. The nearest atoms needn't all be bonded.", "host_band_edges_on_r²SCAN's_structure_with_the_mean_potentials_aligned": {"r²SCAN": {"valence_band_top_eV": 0.0, "conduction_band_bottom_eV": 2.66}, "HSE06": {"valence_band_top_eV": -0.92, "conduction_band_bottom_eV": 2.95}}, "host_static_permittivity_in_r²SCAN_principal_values": [6.5, 6.9, 7.7], "r²SCAN": {"moments_and_shares": "within VASP's atomic spheres", "nearest_atoms_of_the_replaced_atom_Å": {"Mg": [1.97, 1.97], "Zn": [1.98, 1.98]}, "by_charge": {"+1": {"no_atom_moved_in_this_functional": true, "nearest_atoms_Å": {"Zn": [2.36, 2.37], "Mg": [2.4, 2.49]}, "guest_off_its_site_Å": 0.1, "largest_move_of_a_host_atom_Å": 0.62, "the_cell's_moment_μB": 0, "highest_filled_orbital": {"eV": -0.08, "percent_on_the_guest": 0}, "lowest_empty_orbital": {"eV": 3.51, "percent_on_the_guest": 1}}}}, "HSE06": {"moments_and_shares": "Hirshfeld's and Voronoi's, in our DFT code", "nearest_atoms_of_the_replaced_atom_Å": {"Mg": [1.97, 1.98], "Zn": [1.98, 1.98]}, "by_charge": {"+1": {"nearest_atoms_Å": {"Mg": [2.37, 2.49], "Zn": [2.37, 2.38]}, "guest_off_its_site_Å": 0.11, "largest_move_of_a_host_atom_Å": 0.62, "the_cell's_moment_μB": 0, "highest_filled_orbital": {"eV": -0.08, "percent_on_the_guest": 0}, "lowest_empty_orbital": {"eV": 4.75, "percent_on_the_guest": 1}}}}, "DD-RSH-CAM": {"moments_and_shares": "Hirshfeld's and Voronoi's, in our DFT code", "nearest_atoms_of_the_replaced_atom_Å": {"Mg": [1.96, 1.97], "Zn": [1.98, 1.98]}, "by_charge": {"+1": {"nearest_atoms_Å": {"Mg": [2.37, 2.5], "Zn": [2.38, 2.38]}, "guest_off_its_site_Å": 0.1, "largest_move_of_a_host_atom_Å": 0.64, "the_cell's_moment_μB": 0, "highest_filled_orbital": {"eV": -0.12, "percent_on_the_guest": 1}, "lowest_empty_orbital": {"eV": 6.64, "percent_on_the_guest": 1}}}}}, "structure": {"host": {"relaxed_in": "r²SCAN", "relaxed_by": "our DFT code", "cell": {"a": 3.265, "b": 5.614, "c": 5.153}, "sites": [["Mg", "2a", 0, 0.1706, 0], ["Zn", "2b", 0.5, 0.333, 0.5002], ["O", "2a", 0, 0.1638, 0.6163], ["O", "2b", 0.5, 0.3324, 0.1146]], "starting_structure": "an ordered model of a disordered alloy, made by putting other elements into a structure from the Materials Project or the Crystallography Open Database and relaxing it with the learned potential PET-OMat"}, "defect_in_r²SCAN": {"supercell_vectors_Å": [[-6.529, 5.614, 5.153], [-6.529, 5.614, -5.153], [-6.529, -5.614, 5.153]], "the_16_nearest_atoms_from_the_guest_by_charge_Å": {"+1": [["Zn", -1.91, 1.11, -0.84], ["Zn", 1.92, 1.11, -0.84], ["Mg", 0.01, -2.23, -0.88], ["Mg", 0.0, 0.02, 2.49], ["O", -1.68, 0.97, 2.52], ["O", 1.69, 0.97, 2.52], ["O", 0.0, -1.91, 2.58], ["O", -1.65, -2.84, -0.12], ["O", 1.66, -2.84, -0.11], ["O", -3.29, -0.01, -0.1], ["O", 3.3, -0.01, -0.1], ["O", -1.66, 2.87, -0.12], ["O", 1.67, 2.87, -0.12], ["O", -1.63, 0.94, -2.76], ["O", 1.64, 0.94, -2.76], ["O", 0.0, -1.85, -2.79]]}}}, "notes": {"on all the methods": ["Charges from +1 to −1 were calculated, in a supercell of 64 atoms whose images lie 10.0 Å apart. There, at one mean-value k-point, away from Γ, VASP relaxed 28 defect structures with PBEsol, and then, with r²SCAN, the best at each charge that the defect held. A relaxation stops, often at its first step in the second functional, once it is predicted to gain under 4 meV more in the first or 8 meV in the second (16 after its first step), and that gain is counted. One that runs out of steps may have up to 50 meV left. The size correction (after Kumagai and Oba) uses a static permittivity of 6.5 to 7.7 by axis. Of the structures in PBEsol, 4 began from random distortions on the reported site, at a charge of +1. Where PBEsol left other forms near the best there, the lowest few were relaxed in r²SCAN too. That stage found no clearly lower state that is counted. Each of two sites of O had its own search through the charges. The numbers here are for the site O1, on which the defect costs least in r²SCAN, to within 0.05 eV, at a charge of +1.", "At a charge of −1 the extra electrons spread widely from each of the search's usual starting structures that settled in PBEsol, whose conduction band lies too low. So three distorted starting structures were relaxed again at a k-point where that band lies 1.02 eV higher. None gave a settled structure with those electrons localised in the gap. A DX centre isn't ruled out.", "The levels on the other site are only for information, and are from r²SCAN's energies in the first supercell, counted from HSE06's valence-band top. On O2 it costs 0.28 eV more in mid-gap, and has (+1/0) shallow, about 0.084 eV from the conduction-band bottom by a hydrogen-like model.", "Only the nearest neighbours are listed, so longer bonds may be left out.", "An element's sites are numbered in the order in which the structure lists them.", "Every value leaves out spin–orbit coupling, which in r²SCAN hardly changes the host's gap.", "The host was relaxed with its symmetry kept. On a coarser k-mesh that both codes took, VASP's gap with the supercell's PAW files differs from our DFT code's in HSE06 by −0.040 eV (−1.0%), and in DD-RSH-CAM by −0.059 eV (−1.0%). The conduction-band bottom is set by our DFT code's gap, so depths below it from VASP's cells would change by as much against VASP's own.", "DD-RSH-CAM's share of exact exchange comes from the electronic permittivity in r²SCAN, and wasn't made self-consistent. Fitted to the screening in the random-phase approximation on r²SCAN's bands, its inverse range is 1.39 Å⁻¹.", "The search can still miss a lower structure. In 91 settled defects of a random sample, twelve further random starting structures at each charge that they held lowered the least energy at some Fermi level by over 0.1 eV in 11, in r²SCAN's first supercell. The median of those falls was 0.4 eV (17% of the gap), and the largest 1.9 eV. Counting unstable charges too, 27 of 424 states fell by over 0.1 eV. This record's values include no such further random structures.", "To scale any error here, 0.1 eV is 2.6% of this crystal's gap in HSE06. The tests and other runs of ours that the methods' notes cite mostly used earlier builds of the programs."], "on r²SCAN": ["Aligned by the mean electrostatic potential, HSE06's valence-band top lies 0.92 eV below r²SCAN's, and its conduction-band bottom 0.29 eV above r²SCAN's, whose gap is 2.66 eV with the supercell's settings. Unless it is said below, a deep level stays put while those edges move, so its depth changes by that edge's shift.", "With r²SCAN, VASP also relaxed the states that are stable or nearly so in a larger supercell, of 160 atoms whose images lie 13.1 Å apart, and corrected them likewise. That changed their energies by −0.06 eV at +1. The results include those changes, while the structures are the first cell's. Any other charge takes the change of the nearest one that was repeated. Counting from the valence-band top, the first cell alone gave (+1/0) shallow, about 0.084 eV from the conduction-band bottom by a hydrogen-like model.", "The level (+1/0) is shallow: no deeper state of its electron was found by a search that began in PBEsol, and a hydrogen-like model with a calculated band mass of 0.3 free-electron masses binds it by roughly 0.084 eV.", "At a charge of +1, it has 2 Zn at 2.37 Å and 2 Mg at 2.40 to 2.49 Å, where O had 2 Mg at 1.97 Å and 2 Zn at 1.98 Å.", "These energies put the crystal 51 meV per atom above its competing phases of other formulas, so it is taken as level with them, which narrows the chemical potentials' range or fixes them.", "Cl₂ and O₂ are taken as no richer than at 1000 K and 1 bar, and all else is at 0 K. With the Fermi level less than 2.04 eV above the valence-band top its energy is below zero, so it would form until it had pushed the Fermi level back. No growth is in equilibrium with so unstable a crystal. ", "The supercell's shape and volume were held, and the strain around this Cl reaches its images, so the formation energies may be too high or too low.", "HSE06 often makes so wide a gap too narrow, by a few tenths of an eV or, in the widest, by over 2 eV, so levels may lie further from one edge or both than is given, and one just inside the true gap may be missed. The edges' error also passes into the formation energies of charged states, and of those with a shallow or localised carrier.", "The chemical potentials rest on energies at 0 K in r²SCAN, by our DFT code, of the elements, the host and any competing phases, each relaxed within its symmetry and searched for lower magnetic states in small cells. Those phases were picked from lists of known and predicted crystals by earlier calculations and learned potentials' estimates, so one may have been missed. Unmeasured cells that seem to be only the host with a little of the guest weren't counted."], "on HSE06": ["Our DFT code then relaxed the perfect cell and two of the defect's structures in HSE06, on the same lattice. The perfect cell's atoms moved by up to 0.01 Å, which gained 0.01 eV, and the defect's structures were given the same moves beforehand. The valence-band top and the gap of 3.87 eV are HSE06's by our DFT code for the crystal's own cell, whose atoms were relaxed likewise, but on a k-mesh and with its symmetry kept. That hardly changed the gap.", "At each structure's end our DFT code searched for a lower electronic state, with the net spin free. The atoms were held in that search, so it can miss a state that is lower only once they have moved. For the states that count it found none more than 0.03 eV lower.", "With r²SCAN, VASP also relaxed the states that are stable or nearly so in a larger supercell, of 160 atoms whose images lie 13.1 Å apart, and corrected them likewise. That changed their energies by −0.06 eV at +1. HSE06 wasn't run in that cell, and its energies at those charges are given the same changes. Any other charge takes the change of the nearest one that was repeated.", "As the Fermi level rises through the gap, the defect's charge goes from +1 to 0. (+1/0) is shallow: no deeper state of its electron was found, and a hydrogen-like model with a calculated band mass of 0.3 free-electron masses binds it by roughly 0.084 eV. No negative state was found to be stable in the gap.", "Counting from the valence-band top, the study from r²SCAN's energies, in the same gap, has (+1/0) shallow, about 0.084 eV from the conduction-band bottom by a hydrogen-like model.", "At a charge of +1, it has 2 Mg at 2.37 to 2.49 Å and 2 Zn at 2.38 Å, where O had 2 Mg at 1.98 Å and 2 Zn at 1.98 Å.", "In HSE06 some of the charge is in a band at a charge of 0, so that state is left out.", "The defect's own relaxation in HSE06 gained 0.01 eV at +1.", "These further numbers aren't settled. A state at a charge of 0 isn't counted, since some of the charge is in a band. If it is counted, then by HSE06's own states, at +1 and 0, (+1/0) lies 0.49 eV inside the conduction band. The energy of so spread an electron depends on the cell. At its one k-point, the perfect crystal's lowest empty level lies 0.88 eV above the conduction-band bottom, and the electron gains up to 0.17 eV by exchange with itself.", "A shallow level's depth isn't the hybrid's own, since the model takes the mass and permittivity that the study in r²SCAN used. HSE06 often makes so wide a gap too narrow, by a few tenths of an eV or, in the widest, by over 2 eV, so levels may lie further from one edge or both than is given, and one just inside the true gap may be missed."], "on DD-RSH-CAM": ["Our DFT code then relaxed the perfect cell and two of the defect's structures in DD-RSH-CAM, on the same lattice. The perfect cell's atoms moved by up to 0.01 Å, which gained 0.01 eV, and the defect's structures were given the same moves beforehand. The valence-band top and the gap of 5.73 eV are DD-RSH-CAM's by our DFT code for the crystal's own cell, whose atoms were relaxed likewise, but on a k-mesh and with its symmetry kept. That widened the gap by 0.01 eV. DD-RSH-CAM's share of exact exchange falls from 100% at short range to 30% at long range, which is the inverse of the crystal's electronic permittivity, and is half way between at 0.3 Å.", "At each structure's end our DFT code searched for a lower electronic state, with the net spin free. The atoms were held in that search, so it can miss a state that is lower only once they have moved. For the states that count it found none more than 0.03 eV lower.", "With r²SCAN, VASP also relaxed the states that are stable or nearly so in a larger supercell, of 160 atoms whose images lie 13.1 Å apart, and corrected them likewise. That changed their energies by −0.06 eV at +1. DD-RSH-CAM wasn't run in that cell, and its energies at those charges are given the same changes. Any other charge takes the change of the nearest one that was repeated.", "As the Fermi level rises through the gap, the defect's charge goes from +1 to 0. (+1/0) is shallow: no deeper state of its electron was found, and a hydrogen-like model with a calculated band mass of 0.3 free-electron masses binds it by roughly 0.084 eV. No negative state was found to be stable in the gap.", "Counting from the valence-band top, the study from r²SCAN's energies, in HSE06's gap of 3.9 eV, has (+1/0) shallow, about 0.084 eV from the conduction-band bottom by a hydrogen-like model.", "At a charge of +1, it has 2 Mg at 2.37 to 2.50 Å and 2 Zn at 2.38 Å, where O had 2 Mg at 1.97 Å and 2 Zn at 1.98 Å.", "In DD-RSH-CAM some of the charge is in a band at a charge of 0, so that state is left out.", "The defect's own relaxation in DD-RSH-CAM gained 0.02 eV at +1.", "These further numbers aren't settled. A state at a charge of 0 isn't counted, since some of the charge is in a band. If it is counted, then by DD-RSH-CAM's own states, at +1 and 0, (+1/0) lies 0.08 eV inside the conduction band. The energy of so spread an electron depends on the cell. At its one k-point, the perfect crystal's lowest empty level lies 0.90 eV above the conduction-band bottom, and the electron gains up to 0.57 eV by exchange with itself.", "A shallow level's depth isn't the hybrid's own, since the model takes the mass and permittivity that the study in r²SCAN used. In our tests on oxides of Zn, Cd or main-group metals, DD-RSH-CAM's gap was usually wider than the measured one, in nine of them by 0.7 eV on average. So this gap may be too wide, and levels may lie nearer one edge or both than is given."]}, "run_times": ["HSE06 single point, with a search for lower states, in our DFT code (64 atoms): 159 s on 8 vCPUs (AMD EPYC).", "HSE06 relaxation, with a search for lower states, in our DFT code, 3 runs (64 atoms): 133 to 303 s each on 8 vCPUs (AMD EPYC).", "HSE06 band edges of the host in our DFT code (8 atoms): 12 s on 16 vCPUs (AMD EPYC).", "HSE06 relaxation of the host's own cell in our DFT code (8 atoms): 16 s on 8 vCPUs (AMD EPYC).", "HSE06 band edges of the host in our DFT code (8 atoms): 24 s on 8 vCPUs (AMD EPYC).", "DD-RSH-CAM single point, with a search for lower states, in our DFT code (64 atoms): 240 s on 8 vCPUs (AMD EPYC).", "DD-RSH-CAM relaxation, with a search for lower states, in our DFT code, 3 runs (64 atoms): 191 to 1,122 s each on 8 vCPUs (AMD EPYC, Intel Xeon).", "DD-RSH-CAM band edges of the host in our DFT code (8 atoms): 14 s on 16 vCPUs (AMD EPYC).", "DD-RSH-CAM relaxation of the host's own cell in our DFT code (8 atoms): 81 s on 8 vCPUs (Intel Xeon).", "DD-RSH-CAM band edges of the host in our DFT code (8 atoms): 54 s on 8 vCPUs (Intel Xeon).", "HSE06 single point of a reference in our DFT code, 2 runs (2 atoms): 6 to 10 s each on 8 vCPUs (AMD EPYC).", "r²SCAN single point, with a search for lower states, in our DFT code, 2 runs (64 atoms): 29 s each on 8 vCPUs (AMD EPYC).", "r²SCAN single point of a reference in our DFT code, 2 runs (2 atoms): 4 to 9 s each on 8 vCPUs (AMD EPYC)."]}